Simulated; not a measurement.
{"formula": "Co3GaAl3", "space_group": "R-3m", "property": "dilute substitutional solute", "of": {"solute": "Nb"}, "method": {"name": "r²SCAN supercell, relaxed in a fixed cell and corrected for its strain", "program": "dft", "known_error": "In pure non-magnetic metals, plain r²SCAN missed 22 measured heats of solution by 0.13 eV on average and up to 0.5, 32 changes of volume by 0.6 Å³ and up to 3.8, with transition metals' the worst, and 18 bindings with a vacancy by 0.07 eV and up to 0.2, and all three heats at saturation were 0.3 to 0.7 eV too high; no compound was checked; no magnet was checked in this functional."}, "notes": ["One atom of Nb took the place of one of Ga or Co or Al in an antiferromagnetic supercell of 56 atoms that repeats every 9.8 Å, and the atoms were relaxed in the fixed cell. Each of five unlike sites was calculated.", "The remaining notes are on the crystal's structure and ground state.", "r²SCAN puts the magnetic metals Cr, Fe and Co too low in energy beside many of their compounds, so one that has been made can seem unstable, most of all where that element is among its competing phases.", "r²SCAN can give a metal moments that are too large, or that the real one lacks, and can choose the wrong order."], "caution": "Some of these results are doubtful; see the notes after them.", "values": {"heat_of_solution_from_its_element_eV": null, "heat_of_solution_at_saturation_eV": null, "change_of_volume_Å3_per_solute_atom": null}, "structure": {"cell": {"a": 7.969, "c": 4.896}, "sites": [["Co", "9d", 0.5, 0, 0.5], ["Ga", "3a", 0, 0, 0], ["Al", "9e", 0.5, 0, 0]], "relaxed_in": "r²SCAN", "starting_structure": "a calculated one from the Alexandria database"}, "ground_state": {"method": "r²SCAN", "program": "dft", "energy_above_hull_meV_per_atom": 111, "magnetic_order": "antiferromagnetic", "kind_of_order_is_decided_in_this_method": false}, "notes_on_the_results": {"notes": ["Those differ slightly, which adds to the error of any difference between the runs, and can by itself fail a check.", "With the Nb on Co, a check fails. It changes the moments of atoms over 5.6 Å away by up to 0.6 μB, so the supercell has left the crystal's magnetic state. So the numbers below are only as calculated, and none counts as a value.", "Its heat of solution on Ga is 0.48 eV, counted from bcc Nb (space group Im-3m). By these energies the host lies above a mixture of other phases, and so can't grow in equilibrium. The conditions that those would set stand in for its growth, and of them the one that favours the solute most is taken, with a chemical potential, counted from the element at 0 K, of 0.00 eV for Ga, in equilibrium with elemental Ga. The heat would be 0.66 eV on Co, 0.67 eV on Al, 0.68 eV on Al and 0.88 eV on Co, in the growth that favours each. So those differences needn't be site preferences. The Nb prefers the site of Ga to that of Co by 0.18 eV where the host is grown poorest in Ga or Co, and the site of Ga to that of Al by 0.19 eV where it is poorest in Al. At saturation the heat on Ga is 1.87 eV, with chemical potentials, counted from the elements at 0 K, of −1.39 eV for Nb and 0.00 eV for Ga, in equilibrium with elemental Ga and solid NbGa₃ from the Materials Project. The higher the heat at saturation, the less dissolves. The host lies 111 meV per atom above its competing phases of other formulas, and is taken as level with them for the chemical potentials, which is a convention: setting them by the host and some of those phases could move a heat by many times that much.", "With the Nb on Ga, relaxing moves the nearest atoms: 6 Co by 0.01 Å outwards; 6 Al by 0.04 Å outwards. The Nb stays on the site, and as nearest neighbours has 6 Co at 2.45 Å and 6 Al at 2.84 to 2.87 Å. By the cell's stress and the host's bulk modulus, each atom of Nb would swell the crystal by 6.4 Å³, or 50% of a mean atom's volume. For the fixed cell's strain, 0.02 eV has been taken off its energy there. The Nb has next to no moment.", "On Co the Nb would change the volume by +7.2 Å³, ends 0.78 Å off the site, has a moment of 0.17 μB, and has 2 Ga at 2.53 to 2.82 Å, 6 Al at 2.56 to 2.84 Å and 4 Co at 3.02 Å. On Al it would change the volume by +6.6 Å³, has next to no moment, and has 6 Co at 2.46 Å, 2 Ga at 2.82 Å and 4 Al at 2.88 Å. On Al it would change the volume by +6.6 Å³, has next to no moment, and has 6 Co at 2.46 Å, 4 Al at 2.84 to 2.88 Å and 2 Ga at 2.86 Å.", "No site between the atoms was calculated. Each cell was relaxed again after the Nb had been pushed 0.3 Å off its place, so that no symmetry could hold it. That lowered the cell's energy by 0.50 eV for the lone Nb on Co and 0.34 eV for the lone Nb on Co, and the results above are for those forms. A lower form may still have been missed. Zero-point motion and the entropy of vibrations are left out.", "The remaining notes are on the crystal's structure and ground state.", "The magnetic order is undecided, since the lowest states are too close to rank with confidence.", "In its magnetic order, a distortion strains the crystal by up to 1.2%, which is averaged out in the structure that is given."]}, "run_times": {"this_property": ["Choice of a supercell: 2 s on 16 vCPUs (AMD EPYC).", "r²SCAN single point, 23 runs (spin-polarised): from 28 s (56 atoms, 3×3×3 k-mesh) to 22 min (56 atoms, 192 k-points) on 16 vCPUs, summing to 2.1 h.", "r²SCAN relaxation in a fixed cell, 17 runs (56 atoms, 3×3×3 k-mesh, spin-polarised): from 88 s (4 steps) to 9.2 min (5 steps) on 16 vCPUs (Intel Xeon), summing to 81 min.", "r²SCAN single point (56 atoms, 3×3×3 k-mesh, spin-polarised): 6.8 min on 16 vCPUs (Intel Xeon).", "Together these used 57 vCPU-hours.", "Its runs, timed or not, include those on the perfect crystal, but not any shared ones behind its elements' energies and its competing phases."]}}